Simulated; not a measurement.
{"formula": "Sb2S3", "space_group": "Pnma", "property": "a dopant's or impurity's charge states, levels and formation energy", "of": {"defect": "interstitial Pt"}, "series": ["Guests between the atoms in Sb2S3 (Pnma)", "Pt between the atoms in different crystals"], "results": {"r²SCAN+rVV10": {"method": {"name": "r²SCAN+rVV10 supercell at one k-point, searched from several starting structures in PBEsol, corrected for its size, and set against HSE06's band edges, with the energies of the states that are stable or nearly so from a larger supercell of 120 atoms at four k-points", "program": "VASP 6.6.1 for the supercells and the alignment of the band edges, and our DFT code for the host's permittivities, gap in HSE06 and competing phases, with our own scripts for the search, the relaxations and the size correction", "known_error": "As it's run here, against 10 measured levels of interstitials (all in Si or Ge), this method was 0.08 eV off on average, or 7% of the gap (18% at worst), where guessing mid-gap is 27% off. Any that it didn't find in the gap (2) count as at its edge. That passed our mark. As it's run here, against 33 measured levels of 4d and 5d metals on a site (21 in Si or Ge), this method was 0.18 eV off on average, or 14% of the gap (35% at worst), and mostly too high, where guessing mid-gap is 26% off. Any that it didn't find in the gap (5) count as at its edge. That passed our mark. The tests of the method as it's run here weren't blind: the calculation, and our rules for which values count, were refined after results on those cases had been seen, though nothing was fitted to them. Formation energies were checked only for 8 interstitial 3d metals in Si, and were 0.43 eV (16%) from measured ones on average, and mostly too low.", "formation_energies": "They are VASP's, all raised by 0.04 eV, which is our DFT code's difference from it on single points at a charge of 0, each with its own elements. That is because VASP's PAW files here are lighter."}, "values": {"host_band_gap_in_HSE06_eV": 1.83, "stable_charges": [4, 0, -2], "further_charges_may_be_stable": true, "transition_levels": [{"charges": "+4/0", "below_conduction_band_eV": 1.16}, {"charges": "0/-2", "above_valence_band_eV": 1.18, "below_conduction_band_eV": 0.65}], "formation_energy_with_fermi_level_at_valence_band_top_eV": {"+4": -1.31, "+3": -0.51, "+2": 0.03, "+1": 0.81, "0": 1.34, "-1": 2.92, "-2": 3.7}, "formation_energy_with_fermi_level_in_mid_gap_eV": 1.34, "growth_for_these_energies": {"favours_the_defect": "most", "chemical_potentials_from_elements_at_0_K_eV": {"Pt": -0.8}, "in_equilibrium_with": ["solid PtS₂ from the Materials Project", "solid PtSb₂ from the Materials Project"]}}, "bader_charges": {"method": "Bader's partition of r²SCAN+rVV10's density in our DFT code, on VASP's structures and spins, in units of e. They are usually much smaller than formal charges.", "by_the_cell's_charge": {"+4": {"guest": 0.31, "nearest_neighbours": [{"element": "Sb", "count": 1, "mean_charge": 1.48, "in_the_perfect_crystal": 1.28}, {"element": "S", "count": 5, "mean_charge": -0.67, "in_the_perfect_crystal": -0.86}]}, "0": {"guest": -0.19, "nearest_neighbours": [{"element": "Sb", "count": 2, "mean_charge": 1.24, "in_the_perfect_crystal": 1.28}, {"element": "S", "count": 2, "mean_charge": -0.74, "in_the_perfect_crystal": -0.87}]}, "−2": {"guest": -0.47, "nearest_neighbours": [{"element": "Sb", "count": 3, "mean_charge": 1.14, "in_the_perfect_crystal": 1.28}, {"element": "S", "count": 3, "mean_charge": -0.8, "in_the_perfect_crystal": -0.84}]}}}, "second_code": {"method": "Our DFT code repeated the stable states in r²SCAN+rVV10 as single points on VASP's structures and spins, with its own PAW files and its own energies of the elements. It then searched each for a lower electronic state, with the spin free and the atoms held. The structures, the band edges, any change in a larger supercell and any hydrogen-like estimate are taken from the first calculation, so those aren't checked.", "levels_above_valence_band": {"(+4/0)": {"dft_eV": 0.68, "difference_as_percent_of_the_gap": 0.8}, "(0/−2)": {"VASP_eV": 1.18, "dft_eV": 1.19, "difference_as_percent_of_the_gap": 0.4}}, "formation_energy_from_the_elements_in_mid_gap": {"VASP_eV": 0.5, "dft_eV": 0.54, "difference_as_percent": 8.2}, "search_by_charge": {"+4": "It found no state more than 0.05 eV lower.", "0": "It found no state more than 0.05 eV lower.", "−2": "It found no state more than 0.05 eV lower."}}, "g0w0": {"method": "Our DFT code ran G₀W₀ from r²SCAN, without spin–orbit coupling, on the host's own cell, with a k-mesh of 4×2×2, and on the defect's closed shells, with the supercell's 60 sites and one k-point. A closed shell's quasiparticle gives the level with the atoms held, and our own code corrects that for the cell's size, taking its charge as a point. VASP's energy of the relaxation that follows is added where an electron leaves, and subtracted where one arrives. A level that takes several electrons at once is the mean of its steps. These levels weren't converged in the cell's size or checked against measurements, and a d or f level can depend strongly on the functional from which G₀W₀ starts.", "host's_gap_eV": 1.91, "levels": {"(+4/0)": {"r²SCAN+rVV10's_level_as_percent_of_HSE06's_gap": 36, "G₀W₀'s_level_above_its_valence_band_eV": 0.65, "as_percent_of_its_gap": 34, "steps": [{"from_charge": 4, "to_charge": 3, "G₀W₀'s_level_with_the_atoms_held_eV": 1.41, "change_in_a_larger_supercell_eV": -0.2}, {"from_charge": 2, "to_charge": 3, "G₀W₀'s_level_with_the_atoms_held_eV": 0.07, "r²SCAN+rVV10's_relaxation_energy_eV": 0.48, "change_in_a_larger_supercell_eV": -0.1}, {"from_charge": 2, "to_charge": 1, "G₀W₀'s_level_with_the_atoms_held_eV": 1.89, "r²SCAN+rVV10's_relaxation_energy_eV": 0.84, "change_in_a_larger_supercell_eV": -0.2}, {"from_charge": 0, "to_charge": 1, "G₀W₀'s_level_with_the_atoms_held_eV": 0.27, "r²SCAN+rVV10's_relaxation_energy_eV": 0.25, "change_in_a_larger_supercell_eV": -0.06}]}}}}, "HSE06": {"method": {"name": "HSE06 supercell at one k-point, with the atoms relaxed from where r²SCAN+rVV10 left them after a search in PBEsol, and corrected for its size, with r²SCAN+rVV10's changes of energy in a larger supercell of 120 atoms at four k-points", "program": "Our DFT code, after the semilocal runs in VASP 6.6.1, with our own scripts for the search, the relaxations and the size correction", "known_error": "As it's run here, against 9 measured levels of interstitials (all in Si or Ge), this method was 0.13 eV off on average, or 12% of the gap (28% at worst), where guessing mid-gap is 26% off. Any that it didn't find in the gap (2) count as at its edge. That missed our pass mark, since it lacked over a fifth of the levels. It gave no value for 1 more. As it's run here, against 33 measured levels of 4d and 5d metals on a site (21 in Si or Ge), this method was 0.12 eV off on average, or 10% of the gap (32% at worst), and mostly too high, where guessing mid-gap is 26% off. Any that it didn't find in the gap (6) count as at its edge. That passed our mark. The tests of the method as it's run here weren't blind: the calculation, and our rules for which values count, were refined after results on those cases had been seen, though nothing was fitted to them."}, "values": {"host_band_gap_eV": 1.84, "stable_charges": [4, 2, 0, -2], "further_charges_may_be_stable": true, "transition_levels": [{"charges": "+4/+2", "above_valence_band_eV": 0.68, "below_conduction_band_eV": 1.16}, {"charges": "+2/0", "above_valence_band_eV": 0.7, "below_conduction_band_eV": 1.14}, {"charges": "0/-2", "above_valence_band_eV": 1.16, "below_conduction_band_eV": 0.68}]}}, "DD-RSH-CAM": {"method": {"name": "DD-RSH-CAM supercell at one k-point, with the atoms relaxed from where r²SCAN+rVV10 left them after a search in PBEsol, and corrected for its size, with r²SCAN+rVV10's changes of energy in a larger supercell of 120 atoms at four k-points", "program": "Our DFT code, after the semilocal runs in VASP 6.6.1, with our own scripts for the search, the relaxations and the size correction", "known_error": "As it's run here, against 9 measured levels of interstitials (all in Si or Ge), this method was 0.23 eV off on average, or 20% of the gap (54% at worst), and mostly too high, where guessing mid-gap is 26% off. Any that it didn't find in the gap (2) count as at its edge. That missed our pass mark, since it lacked over a fifth of the levels. It gave no value for 1 more. As it's run here, against 31 measured levels of 4d and 5d metals on a site (21 in Si or Ge), this method was 0.17 eV off on average, or 13% of the gap (32% at worst), and mostly too high, where guessing mid-gap is 25% off. Any that it didn't find in the gap (6) count as at its edge. That passed our mark. It gave no value for 2 more. The tests of the method as it's run here weren't blind: the calculation, and our rules for which values count, were refined after results on those cases had been seen, though nothing was fitted to them."}, "values": {"host_band_gap_eV": 1.81, "stable_charges": [4, 2, 0, -2], "further_charges_may_be_stable": true, "transition_levels": [{"charges": "+4/+2", "above_valence_band_eV": 0.63, "below_conduction_band_eV": 1.18}, {"charges": "+2/0", "above_valence_band_eV": 0.65, "below_conduction_band_eV": 1.16}, {"charges": "0/-2", "above_valence_band_eV": 1.2, "below_conduction_band_eV": 0.61}]}}}, "formation_energy_from_the_elements_in_mid_gap": {"about": "The guest comes from its element at 0 K, and any atom that it replaces returns to its own, so no compound limits their chemical potentials. The Fermi level is in the middle of HSE06's gap, and each method has its own lowest charge there. The elements have r²SCAN's structures and magnetic orders in each method, but for weak moments and moves worth under 0.05 eV, and any change that r²SCAN found in a larger supercell is added in each. Unless it's noted otherwise, the r²SCAN and rev-vdW-DF2 values are VASP's, shifted by our DFT code's difference from it on single points in r²SCAN. The HSE06 value comes from the same code and supercells as its levels, with no dispersion forces. The rev-vdW-DF2 value comes from single points in VASP on r²SCAN's structures and spins, at each charge within 0.5 eV of the lowest in r²SCAN. HSE06's and rev-vdW-DF2's formation energies haven't been checked against measurements. HSE06's value rests on elemental Pt, and a hybrid is poorly suited to a metal with partly filled d bands.", "r²SCAN+rVV10": {"program": "VASP, shifted towards our DFT code", "charge": 0, "energy_eV": 0.54}, "HSE06": {"program": "our DFT code", "charge": 0, "energy_eV": 0.41, "by_charge_with_fermi_level_at_valence_band_top_eV": {"+4": -2.34, "+2": -0.99, "0": 0.41, "−2": 2.73}}, "rev-vdW-DF2": {"program": "VASP, shifted towards our DFT code", "charge": 0, "energy_eV": 0.57}, "agreement": {"on_the_sign": "they agree", "spread_eV": 0.16, "spread_as_percent_of_the_mean_size": 32}}, "explaining_quantities": {"about": "These are for the first supercell, and the charges that came out stable, except those whose energy is only an estimate. Each functional relaxes from the last one's structure, and stops once it's predicted to gain under 8 meV more (16 in r²SCAN, after its first step), so distances may be a few hundredths of an Å off its own minimum, or still the last one's. One k-point can split bonds that should be equal, by as much as 6% for a soft centre in a narrow gap, and so a splitting of that size doesn't show a real distortion. A guest's move off its site may be false too. Orbitals are Kohn–Sham ones at the supercell's one k-point, which misses the band edges, and count from that functional's own valence-band top with no correction for the cell's charge, so they aren't transition levels. The nearest atoms needn't all be bonded.", "host_band_edges_on_r²SCAN+rVV10's_structure_with_the_mean_potentials_aligned": {"r²SCAN+rVV10": {"valence_band_top_eV": 0.0, "conduction_band_bottom_eV": 1.45}, "HSE06": {"valence_band_top_eV": -0.23, "conduction_band_bottom_eV": 1.6}}, "host_static_permittivity_in_r²SCAN_principal_values": [11.1, 76.5, 126.2], "r²SCAN+rVV10": {"moments_and_shares": "within VASP's atomic spheres", "by_charge": {"+4": {"nearest_atoms_Å": {"S": [2.44, 2.44, 2.45, 2.46, 2.49], "Sb": [2.53]}, "largest_move_of_a_host_atom_Å": 0.92, "the_cell's_moment_μB": 0, "highest_filled_orbital": {"eV": -0.09, "percent_on_the_guest": 2}, "lowest_empty_orbital": {"eV": 0.98, "percent_on_the_guest": 39}}, "0": {"nearest_atoms_Å": {"S": [2.22, 2.31], "Sb": [2.64, 2.64]}, "largest_move_of_a_host_atom_Å": 0.65, "the_cell's_moment_μB": 0, "highest_filled_orbital": {"eV": 0.25, "percent_on_the_guest": 20}, "lowest_empty_orbital": {"eV": 1.69, "percent_on_the_guest": 3}}, "-2": {"nearest_atoms_Å": {"S": [2.4, 2.56, 2.6], "Sb": [2.56, 2.57, 2.73]}, "largest_move_of_a_host_atom_Å": 0.5, "the_cell's_moment_μB": 0, "highest_filled_orbital": {"eV": 0.39, "percent_on_the_guest": 16}, "lowest_empty_orbital": {"eV": 1.74, "percent_on_the_guest": 1}}}}, "HSE06": {"moments_and_shares": "Hirshfeld's and Voronoi's, in our DFT code", "by_charge": {"+4": {"nearest_atoms_Å": {"S": [2.4, 2.41, 2.43, 2.44, 2.47], "Sb": [2.53]}, "largest_move_of_a_host_atom_Å": 0.9, "the_cell's_moment_μB": 0, "highest_filled_orbital": {"eV": -0.11, "percent_on_the_guest": 1}, "lowest_empty_orbital": {"eV": 1.56, "percent_on_the_guest": 23}}, "+2": {"nearest_atoms_Å": {"S": [2.34, 2.34, 2.36, 2.38], "Sb": [2.65]}, "largest_move_of_a_host_atom_Å": 1.6, "the_cell's_moment_μB": 0, "highest_filled_orbital": {"eV": 0.06, "percent_on_the_guest": 15}, "lowest_empty_orbital": {"eV": 1.98, "percent_on_the_guest": 15}}, "0": {"nearest_atoms_Å": {"S": [2.2, 2.31], "Sb": [2.65, 2.65]}, "largest_move_of_a_host_atom_Å": 0.63, "the_cell's_moment_μB": 0, "highest_filled_orbital": {"eV": 0.24, "percent_on_the_guest": 14}, "lowest_empty_orbital": {"eV": 2.15, "percent_on_the_guest": 1}}, "-2": {"nearest_atoms_Å": {"S": [2.41, 2.52, 2.57], "Sb": [2.56, 2.57, 2.74]}, "largest_move_of_a_host_atom_Å": 0.54, "the_cell's_moment_μB": 0, "highest_filled_orbital": {"percent_on_the_guest": 12}, "lowest_empty_orbital": {"eV": 2.14, "percent_on_the_guest": 1}}}}, "DD-RSH-CAM": {"moments_and_shares": "Hirshfeld's and Voronoi's, in our DFT code", "by_charge": {"+4": {"nearest_atoms_Å": {"S": [2.41, 2.41, 2.43, 2.44, 2.48], "Sb": [2.53]}, "largest_move_of_a_host_atom_Å": 0.91, "the_cell's_moment_μB": 0, "highest_filled_orbital": {"eV": -0.12, "percent_on_the_guest": 1}, "lowest_empty_orbital": {"eV": 1.54, "percent_on_the_guest": 22}}, "+2": {"nearest_atoms_Å": {"S": [2.34, 2.34, 2.36, 2.38], "Sb": [2.66]}, "largest_move_of_a_host_atom_Å": 1.6, "the_cell's_moment_μB": 0, "highest_filled_orbital": {"eV": 0.01, "percent_on_the_guest": 13}, "lowest_empty_orbital": {"eV": 1.98, "percent_on_the_guest": 13}}, "0": {"nearest_atoms_Å": {"S": [2.2, 2.31], "Sb": [2.65, 2.65]}, "largest_move_of_a_host_atom_Å": 0.64, "the_cell's_moment_μB": 0, "highest_filled_orbital": {"eV": 0.22, "percent_on_the_guest": 14}, "lowest_empty_orbital": {"eV": 2.13, "percent_on_the_guest": 1}}, "-2": {"nearest_atoms_Å": {"S": [2.41, 2.54, 2.6], "Sb": [2.56, 2.57, 2.75]}, "largest_move_of_a_host_atom_Å": 0.53, "the_cell's_moment_μB": 0, "highest_filled_orbital": {"eV": 0.35, "percent_on_the_guest": 11}, "lowest_empty_orbital": {"eV": 2.13, "percent_on_the_guest": 1}}}}}, "structure": {"host": {"relaxed_in": "r²SCAN+rVV10", "relaxed_by": "our DFT code", "cell": {"a": 11.467, "b": 3.841, "c": 11.223}, "sites": [["Sb", "4c", 0.029, 0.25, 0.1735], ["Sb", "4c", 0.3524, 0.25, 0.9652], ["S", "4c", 0.0497, 0.25, 0.6223], ["S", "4c", 0.2047, 0.25, 0.3092], ["S", "4c", 0.3759, 0.25, 0.561]], "starting_structure": "a calculated one from the Materials Project"}, "defect_in_r²SCAN+rVV10": {"supercell_vectors_Å": [[0.0, 0.0, -11.223], [0.0, -11.467, 0.0], [-11.522, 0.0, 0.0]], "the_16_nearest_atoms_from_the_guest_by_charge_Å": {"+4": [["S", 1.63, -1.76, -0.43], ["S", -1.64, -1.75, -0.45], ["S", -1.81, 1.61, 0.38], ["S", 1.83, 1.61, 0.38], ["S", -0.02, -1.01, 2.27], ["Sb", 0.0, 0.67, -2.44], ["Sb", -0.02, -3.19, 0.91], ["Sb", 0.03, 2.7, 2.56], ["S", 0.01, 3.01, -2.76], ["S", -1.98, -0.05, -3.58], ["S", 1.97, -0.05, -3.59], ["Sb", 3.9, 0.63, -1.53], ["Sb", -3.9, 0.62, -1.55], ["Sb", -1.86, 3.95, -0.69], ["Sb", 1.9, 3.97, -0.67], ["S", 3.77, -0.87, 2.37]], "0": [["S", -0.01, -2.13, -0.6], ["S", 0.06, 2.25, 0.54], ["Sb", -1.91, -0.44, 1.76], ["Sb", 1.95, -0.45, 1.72], ["S", -1.85, 1.12, -2.15], ["S", 1.94, 1.14, -2.18], ["S", 0.02, 0.17, 3.54], ["Sb", -1.96, 3.25, -0.76], ["Sb", 2.06, 3.24, -0.78], ["Sb", -1.96, -2.75, -2.38], ["S", -3.78, -1.68, -0.07], ["Sb", 1.96, -2.74, -2.4], ["S", 3.8, -1.67, -0.06], ["S", 1.8, -2.79, 2.56], ["S", -1.78, -2.79, 2.57], ["Sb", 0.01, -4.1, 0.95]], "-2": [["S", 0.0, 0.95, 2.2], ["S", -1.89, -1.71, -0.14], ["Sb", 1.76, 1.68, -0.82], ["Sb", -1.74, 1.69, -0.86], ["S", 1.95, -1.71, -0.15], ["Sb", 0.03, -2.01, -1.86], ["S", 0.02, 3.12, -1.9], ["S", -1.94, 0.31, -3.19], ["S", 0.05, -2.74, 2.56], ["S", 2.0, 0.3, -3.18], ["Sb", -1.96, -0.14, 3.67], ["Sb", 1.99, -0.13, 3.67], ["S", -3.77, 0.94, 1.88], ["S", 1.83, 3.8, 1.04], ["S", 3.82, 0.94, 1.86], ["Sb", 0.0, 3.4, 2.72]]}}}, "notes": {"on all the methods": ["Charges from +4 to −2 were calculated, in a supercell of 60 atoms whose images lie 11.2 Å apart. There, at one mean-value k-point, away from Γ, VASP relaxed 244 defect structures with PBEsol, and then, with r²SCAN+rVV10, the best at each charge that the defect held. A relaxation stops, often at its first step in the second functional, once it is predicted to gain under 4 meV more in the first or 8 meV in the second (16 after its first step), and that gain is counted. One that runs out of steps may have up to 50 meV left. The size correction (after Kumagai and Oba) uses a static permittivity of 11 to 126 by axis. Of the structures in PBEsol, 168 began from random places, at charges of +4, +3, +2, +1, 0, −1 and −2, and eight of these came to no usable end. An earlier best structure at each such charge was also relaxed further in PBEsol, towards a tolerance of 0.2 meV. Where PBEsol left other forms near the best there, the lowest few were relaxed in r²SCAN+rVV10 too. Last, 15 in PBEsol began from the best structure of a nearby charge. That stage found no clearly lower state that is counted. Since the first supercell's size can decide between close structures, four more of them, at charges of +4, +3 and +2, were relaxed in r²SCAN+rVV10 in a larger one too. No clearly lower state came of that.", "No charge more positive than +4 was calculated, though it may reach one, so a level may be missing, and the formation energy too high.", "Only its likeliest places and some random ones were calculated, so a lower one may have been missed.", "A guest that takes a host atom's site, and leaves that atom between the others, can count as this defect too, but the search often misses such forms. The values aren't compared with those of the two as separate defects, which may cost less.", "Only the nearest neighbours are listed, so longer bonds may be left out.", "Every value leaves out spin–orbit coupling, which in r²SCAN+rVV10 narrows the host's gap by 0.06 eV (4%). It is strong in the 5d shell of Pt, so any level or spin that involves that shell is less sure.", "The host was relaxed with its symmetry kept. On a coarser k-mesh that both codes took, VASP's gap with the supercell's PAW files differs from our DFT code's in HSE06 by −0.042 eV (−2.3%), and in DD-RSH-CAM by −0.082 eV (−4.5%). The conduction-band bottom is set by our DFT code's gap, so depths below it from VASP's cells would change by as much against VASP's own.", "DD-RSH-CAM's share of exact exchange comes from the electronic permittivity in r²SCAN, and wasn't made self-consistent. Fitted to the screening in the random-phase approximation on r²SCAN's bands, its inverse range is 1.24 Å⁻¹.", "The search can still miss a lower structure. In 91 settled defects of a random sample, twelve further random starting structures at each charge that they held lowered the least energy at some Fermi level by over 0.1 eV in 11, in r²SCAN's first supercell. The median of those falls was 0.4 eV (17% of the gap), and the largest 1.9 eV. Counting unstable charges too, 27 of 424 states fell by over 0.1 eV. This record's search had one more round than was tested there, and how often that still misses a structure wasn't measured.", "To scale any error here, 0.1 eV is 5.5% of this crystal's gap in HSE06. The tests and other runs of ours that the methods' notes cite mostly used earlier builds of the programs."], "on r²SCAN+rVV10": ["Aligned by the mean electrostatic potential, HSE06's valence-band top lies 0.23 eV below r²SCAN+rVV10's, and its conduction-band bottom 0.15 eV above r²SCAN+rVV10's, whose gap is 1.45 eV with the supercell's settings. Unless it is said below, a deep level stays put while those edges move, so its depth changes by that edge's shift.", "With r²SCAN+rVV10, VASP also relaxed the states that are stable or nearly so in a larger supercell, of 120 atoms whose images lie 16.0 Å apart, and corrected them likewise. That changed their energies by +0.52 eV at +4, +0.32 eV at +3, +0.22 eV at +2, +0.02 eV at +1, −0.04 eV at 0, −0.05 eV at −1 and −0.02 eV at −2. In that cell they and the perfect crystal were last relaxed with four k-points in place of one, which by itself changed their energies by up to 0.01 eV. The results include those changes, while the structures and the relaxation that follows a capture are the first cell's. Any other charge takes the change of the nearest one that was repeated. Counting from the valence-band top, the first cell alone gave (+4/0) at 0.80 eV; (0/−2) at 1.17 eV. A still larger cell might move (+4/0) by up to as much again, either way.", "The level (+4/0) takes more than one electron at once (negative U), and there the charge +3 lies 0.14 eV higher, +2 lies 0.01 eV higher and +1 lies 0.13 eV higher. The level (0/−2) takes more than one electron at once (negative U), and there the charge −1 lies 0.40 eV higher.", "At a charge of +4, it has 5 S at 2.44 to 2.49 Å and 1 Sb at 2.53 Å, and one Sb atom has moved 0.9 Å away from it. At a charge of 0, it has 2 S at 2.22 to 2.31 Å and 2 Sb at 2.64 Å. At a charge of −2, it has 3 S at 2.40 to 2.60 Å and 3 Sb at 2.56 to 2.73 Å.", "At a charge of +2 it or the atoms near it can rearrange, but the best such structure that was found misses being stable by 0.01 eV where it comes nearest: it has 4 S at 2.34 to 2.40 Å and 1 Sb at 2.63 Å, and one Sb atom has moved 1.6 Å away from it.", "From its element at 0 K, whatever else that would form, it costs 0.80 eV less.", "The atoms then move, by 4.7 amu^½ Å in mass-weighted distance, and give 0.37 eV to phonons, so the emission peaks at 0.66 eV. Of that relaxation, 0.03 eV is the correction for the cell's size, mostly for the ions' polarisation beyond it. The motion and its forces are only those within the cell. By the forces that set off that motion, the phonons' mean energy is 22 meV, and so the Huang–Rhys factor is 17. That makes the band 0.21 eV wide at half its height in the cold, and 0.33 eV at 300 K. The two states' parabolas cross 0.29 eV up, which is the classical barrier to capture without light. Any error in HSE06's gap passes into these energies. That isn't among the levels above, since the state at a charge of +3 misses being stable by 0.14 eV where it comes nearest. In that state, with one unpaired electron and 49% of the atoms' spin on one Pt, it has 5 S at 2.41 to 2.77 Å and 1 Sb at 2.51 Å, and one Sb atom has moved 0.9 Å away from it. Stiff modes rule the phonons' mean energy, so the Huang–Rhys factor is a lower bound. This isn't the light of a transition within Pt's own d or f shells, which wasn't calculated. In our tests of an earlier version of this method in GaN, emission peaks were 0.15 to 0.9 eV too low, or 4 to 26% of its gap. This capture's relaxation rests on one k-point in the first supercell, and has no usable check on more. ", "Where Pt has a partly filled d or f shell, its levels are less sure, since r²SCAN misplaces such a shell.", "With the Fermi level less than 0.33 eV above the valence-band top its energy is below zero, so it would form until it had pushed the Fermi level back.", "The chemical potentials rest on energies at 0 K in r²SCAN+rVV10, by our DFT code, of the elements, the host and any competing phases, each relaxed within its symmetry and searched for lower magnetic states in small cells. Those phases were picked from lists of known and predicted crystals by earlier calculations and learned potentials' estimates, so one may have been missed. Unmeasured cells that seem to be only the host with a little of the guest weren't counted."], "on HSE06": ["Our DFT code then relaxed the perfect cell and seven of the defect's structures in HSE06, on the same lattice but without dispersion forces. The perfect cell's atoms moved by up to 0.03 Å, which gained 0.14 eV, and the defect's structures were given the same moves beforehand. The valence-band top and the gap of 1.84 eV are HSE06's by our DFT code for the crystal's own cell, whose atoms were relaxed likewise, but on a k-mesh and with its symmetry kept. That widened the gap by 0.01 eV.", "At each structure's end our DFT code searched for a lower electronic state, with the net spin free. The atoms were held in that search, so it can miss a state that is lower only once they have moved. For the states that count it found none more than 0.03 eV lower.", "With r²SCAN+rVV10, VASP also relaxed the states that are stable or nearly so in a larger supercell, of 120 atoms whose images lie 16.0 Å apart, and corrected them likewise. That changed their energies by +0.52 eV at +4, +0.32 eV at +3, +0.22 eV at +2, +0.02 eV at +1, −0.04 eV at 0, −0.05 eV at −1 and −0.02 eV at −2. In that cell they and the perfect crystal were last relaxed with four k-points in place of one, which by itself changed their energies by up to 0.01 eV. HSE06 wasn't run in that cell, and its energies at those charges are given the same changes. A still larger cell might move a level by up to as much again, either way. Any other charge takes the change of the nearest one that was repeated.", "As the Fermi level rises through the gap, the defect's charge goes from +4 to +2, then 0, then −2. (+4/+2) lies 0.68 eV above the valence-band top and 1.16 eV below the conduction-band bottom. It takes more than one electron at once, but there the charge +3 lies 0.10 eV higher, so near that a negative U isn't shown. (+2/0) lies 0.70 eV above the valence-band top and 1.14 eV below the conduction-band bottom. It takes more than one electron at once (negative U), and there the charge +1 lies 0.20 eV higher. (0/−2) lies 1.16 eV above the valence-band top and 0.68 eV below the conduction-band bottom. It takes more than one electron at once (negative U), and there the charge −1 lies 0.52 eV higher.", "Counting from the valence-band top, the study from r²SCAN+rVV10's energies, in HSE06's gap of 1.83 eV on r²SCAN's structure, has (+4/0) at 0.66 eV; (0/−2) at 1.18 eV.", "At a charge of +4, it has 5 S at 2.40 to 2.47 Å and 1 Sb at 2.53 Å, and one Sb atom has moved 0.9 Å away from it. At a charge of +2, it has 4 S at 2.34 to 2.38 Å and 1 Sb at 2.65 Å, and one Sb atom has moved 1.6 Å away from it. At a charge of 0, it has 2 S at 2.20 to 2.31 Å and 2 Sb at 2.65 Å. At a charge of −2, it has 3 S at 2.41 to 2.57 Å and 3 Sb at 2.56 to 2.74 Å.", "The defect's own relaxation in HSE06 gained 0.06 eV at +4, 0.07 eV at +3, 0.06 eV at +2, 0.03 eV at +1, 0.02 eV at 0, 0.04 eV at −1 and 0.10 eV at −2.", "The following capture's numbers are only for information, and aren't settled, since one of its two states isn't counted as stable. At a charge of +2 the defect can capture an electron from the conduction-band bottom, which frees 0.94 eV. The atoms then rearrange, by 46.1 amu^½ Å in mass-weighted distance, and give 0.89 eV to phonons, so the emission peaks at 0.05 eV. Of that relaxation, 0.09 eV is the correction for the cell's size, mostly for the ions' polarisation beyond it. The motion and its forces are only those within the cell. An atom moves by 1.5 Å or more, even to the nearest copy of the final structure. Any error in HSE06's gap passes into these energies. So this capture's relaxation probably includes a step from one well to another, which one pair of parabolas doesn't describe, and no phonon energy, Huang–Rhys factor, barrier or width is given. This capture is at the level (+2/+1), 0.90 eV above the valence-band top and 0.94 eV below the conduction-band bottom. That isn't among the levels above, since the state at a charge of +1 misses being stable by 0.20 eV where it comes nearest. In that state, with one unpaired electron and 49% of the atoms' spin on one Pt and two S, it has 2 S at 2.23 to 2.29 Å and 2 Sb at 2.68 Å.", "Where Pt has a partly filled d or f shell, its levels are less sure, since its starting structures and spins come from semilocal functionals, and a hybrid too can misplace such a shell."], "on DD-RSH-CAM": ["Our DFT code then relaxed the perfect cell and seven of the defect's structures in DD-RSH-CAM, on the same lattice but without dispersion forces. The perfect cell's atoms moved by up to 0.03 Å, which gained 0.10 eV, and the defect's structures were given the same moves beforehand. The valence-band top and the gap of 1.81 eV are DD-RSH-CAM's by our DFT code for the crystal's own cell, whose atoms were relaxed likewise, but on a k-mesh and with its symmetry kept. That widened the gap by 0.01 eV. DD-RSH-CAM's share of exact exchange falls from 100% at short range to 9% at long range, which is the inverse of the crystal's electronic permittivity, and is half way between at 0.4 Å.", "At each structure's end our DFT code searched for a lower electronic state, with the net spin free. The atoms were held in that search, so it can miss a state that is lower only once they have moved. For the states that count it found none more than 0.03 eV lower.", "With r²SCAN+rVV10, VASP also relaxed the states that are stable or nearly so in a larger supercell, of 120 atoms whose images lie 16.0 Å apart, and corrected them likewise. That changed their energies by +0.52 eV at +4, +0.32 eV at +3, +0.22 eV at +2, +0.02 eV at +1, −0.04 eV at 0, −0.05 eV at −1 and −0.02 eV at −2. In that cell they and the perfect crystal were last relaxed with four k-points in place of one, which by itself changed their energies by up to 0.01 eV. DD-RSH-CAM wasn't run in that cell, and its energies at those charges are given the same changes. A still larger cell might move a level by up to as much again, either way. Any other charge takes the change of the nearest one that was repeated.", "As the Fermi level rises through the gap, the defect's charge goes from +4 to +2, then 0, then −2. (+4/+2) lies 0.63 eV above the valence-band top and 1.18 eV below the conduction-band bottom. It takes more than one electron at once, but there the charge +3 lies 0.06 eV higher, so near that a negative U isn't shown. (+2/0) lies 0.65 eV above the valence-band top and 1.16 eV below the conduction-band bottom. It takes more than one electron at once (negative U), and there the charge +1 lies 0.13 eV higher. (0/−2) lies 1.20 eV above the valence-band top and 0.61 eV below the conduction-band bottom. It takes more than one electron at once (negative U), and there the charge −1 lies 0.48 eV higher.", "Counting from the valence-band top, the study from r²SCAN+rVV10's energies, in HSE06's gap of 1.8 eV, has (+4/0) at 0.66 eV; (0/−2) at 1.18 eV. That puts (+4/0) 1.16 eV and (0/−2) 0.65 eV below HSE06's conduction-band bottom.", "At a charge of +4, it has 5 S at 2.41 to 2.48 Å and 1 Sb at 2.53 Å, and one Sb atom has moved 0.9 Å away from it. At a charge of +2, it has 4 S at 2.34 to 2.38 Å and 1 Sb at 2.66 Å, and one Sb atom has moved 1.6 Å away from it. At a charge of 0, it has 2 S at 2.20 to 2.31 Å and 2 Sb at 2.65 Å. At a charge of −2, it has 3 S at 2.41 to 2.60 Å and 3 Sb at 2.56 to 2.75 Å.", "The defect's own relaxation in DD-RSH-CAM gained 0.04 eV at +4, 0.04 eV at +3, 0.05 eV at +2, 0.03 eV at +1, 0.01 eV at 0, 0.02 eV at −1 and 0.07 eV at −2.", "The following capture's numbers are only for information, and aren't settled, since one of its two states isn't counted as stable. The atoms then rearrange, by 46.1 amu^½ Å in mass-weighted distance, and give 0.95 eV to phonons, so the emission peaks at 0.08 eV. Of that relaxation, 0.08 eV is the correction for the cell's size, mostly for the ions' polarisation beyond it. The motion and its forces are only those within the cell. An atom moves by 1.5 Å or more, even to the nearest copy of the final structure. Any error in DD-RSH-CAM's gap passes into these energies. So this capture's relaxation probably includes a step from one well to another, which one pair of parabolas doesn't describe, and no phonon energy, Huang–Rhys factor, barrier or width is given. That isn't among the levels above, since the state at a charge of +1 misses being stable by 0.13 eV where it comes nearest. In that state, with one unpaired electron and 50% of the atoms' spin on one Pt and two S, it has 2 S at 2.24 to 2.30 Å and 2 Sb at 2.69 Å.", "Where Pt has a partly filled d or f shell, its levels are less sure, since its starting structures and spins come from semilocal functionals, and a hybrid too can misplace such a shell."]}, "run_times": ["HSE06 single point, with a search for lower states, in our DFT code, 2 runs (60 to 61 atoms): 154 to 404 s each on 8 vCPUs (AMD EPYC, Intel Xeon).", "HSE06 relaxation, with a search for lower states, in our DFT code, 9 runs (60 to 61 atoms): 137 to 1,893 s each on 8 vCPUs (AMD EPYC, Intel Xeon).", "HSE06 band edges of the host in our DFT code, 2 runs (20 atoms): 23 to 29 s each on 16 vCPUs (AMD EPYC).", "HSE06 relaxation of the host's own cell in our DFT code (20 atoms): 162 s on 8 vCPUs (Intel Xeon).", "DD-RSH-CAM single point, with a search for lower states, in our DFT code, 2 runs (60 to 61 atoms): 320 to 882 s each on 8 vCPUs (Intel Xeon).", "DD-RSH-CAM relaxation, with a search for lower states, in our DFT code, 9 runs (60 to 61 atoms): 221 to 1,300 s each on 8 vCPUs (AMD EPYC, Intel Xeon).", "DD-RSH-CAM band edges of the host in our DFT code, 2 runs (20 atoms): 34 to 42 s each on 16 vCPUs (AMD EPYC).", "DD-RSH-CAM relaxation of the host's own cell in our DFT code (20 atoms): 129 s on 8 vCPUs (AMD EPYC).", "HSE06 single point of a reference in our DFT code (1 atoms): 9 s on 8 vCPUs (AMD EPYC).", "r²SCAN+rVV10 single point, with a search for lower states, in our DFT code, 4 runs (60 to 61 atoms): 71 to 275 s each on 8 vCPUs (AMD EPYC, Intel Xeon).", "r²SCAN+rVV10 single point of a reference in our DFT code (1 atoms): 4 s on 8 vCPUs (AMD EPYC).", "G₀W₀ of the host in our DFT code (20 atoms): 125 s on 16 vCPUs (Intel Xeon).", "G₀W₀ of a doped supercell in our DFT code, 3 runs (61 atoms): 93 to 109 s each on 16 vCPUs (AMD EPYC)."]}